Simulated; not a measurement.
{"material": "amorphous Zn₀.₉Sc₀.₁O₁.₀₅ on 4H-SiC", "family": "amorphous insulators on GaN and silicon carbide", "design": {"channel": "4H-SiC", "host": "Zn", "guest": "Sc", "share": 0.1, "nitrogen": 0}, "what": "one periodic stack of amorphous Zn₀.₉Sc₀.₁O₁.₀₅ and 4H-SiC(0001), with two interfaces", "formula": "Sc6Zn56C120H24O77Si120", "method": "Quenched from the melt with the learned potential PET-MAD, and partly relaxed in r²SCAN with the channel's inner planes held. The barriers use this stack's line-up, HSE06 edges for the channel, and dielectric-dependent PBE0 edges for the vibrating glass. The channel is two mirrored halves, whose backs are capped with hydrogen and face each other across a gap.", "check_against_measurements": {"summary": "Barriers for holes were compared with 18 photoemission values from three groups, mostly of simple oxides on GaN. A change of insulator within one group's values was 0.63 eV off, against 1.03 eV for predicting no change, but among the metal oxides alone it was hardly better than predicting no change. Barriers for electrons failed the same check (1.6 eV off, no better than no change), and oxynitrides, the interface's own dipole and the other properties are unchecked.", "properties": {"barrier for holes": {"bar": "missed, with an error in a change of 0.63 eV, where 0.5 was allowed and predicting no change gives 1.03", "least_change_taken_as_resolved": "0.65 eV"}}, "failed": {"barrier for electrons": "an error in a change of 1.63 eV, against a bar of 0.50 and 1.60 for predicting no change"}}, "known_limit": "Against 12 measured cases on GaN and SiC, ten of this method's conduction edges were within about 0.8 eV, as often high as low. MgO's was about 3 eV too low, and that of an oxide of Al and Ti 1.5 eV too high. So a change in the barrier for electrons between insulators was no better than predicting none.", "caveats": ["By our own rule, a cell is partly crystallised if its cations' strongest Bragg peak is over half a perfect crystal's. Glassy ones have 0.15 to 0.4 of it, and some lie between.", "The hybrid's gaps of these glasses can miss those of real films by about 2 eV either way. Silica's is 9.9 eV against a measured 8.9 (Afanas'ev and Stesmans, 2000), and MgO's barriers on GaN are 2.3 eV for holes and 0.1 for electrons, against a measured 1.2 and 2.8 (Supardan and colleagues, 2019)."], "quench_ps": 15.0, "partly_crystallised": false, "strongest_bragg_peak_of_the_cations": 0.253, "barriers_ev": {"electrons": -2.066, "holes": 2.082}, "r2scan_gap_at_one_k_point_ev": 0.529, "largest_force_left_ev_angstrom": 0.224, "structure_from_learned_potential": {"lattice_angstrom": [[9.228, 5.328, 0.0], [-9.228, 5.328, 0.0], [0.0, 0.0, 47.843]], "sites_fractional": [["Si", 0.0039, 0.5025, 0.5731], ["Si", 0.1692, 0.8369, 0.5746], ["Si", 0.0002, 0.9998, 0.5736], ["Si", 0.1669, 0.3333, 0.5725], ["Si", 0.332, 0.6671, 0.5728], ["Si", 0.3361, 0.1679, 0.5737], ["Si", 0.4996, 0.5005, 0.5728], ["Si", 0.6691, 0.8366, 0.5726], ["Si", 0.5022, 0.0048, 0.5736], ["Si", 0.6701, 0.3379, 0.5731], ["Si", 0.8346, 0.6711, 0.5732], ["Si", 0.833, 0.1668, 0.5732], ["C", 0.168, 0.6702, 0.56], ["C", 0.3348, 0.0018, 0.5602], ["C", 0.1681, 0.1667, 0.5603], ["C", 0.3329, 0.501, 0.5595], ["C", 0.5004, 0.8356, 0.5604], ["C", 0.5013, 0.3346, 0.5599], ["C", 0.6667, 0.668, 0.5598], ["C", 0.8353, 0.0015, 0.5595], ["C", 0.6679, 0.1694, 0.5599], ["C", 0.8367, 0.504, 0.5601], ["C", 0.0026, 0.8356, 0.5603], ["C", 0.0005, 0.3341, 0.5598], ["Si", 0.1668, 0.6676, 0.5205], ["Si", 0.3334, 0.0002, 0.5207], ["Si", 0.1668, 0.1664, 0.5206], ["Si", 0.3331, 0.5001, 0.5202], ["Si", 0.4999, 0.8338, 0.5206], ["Si", 0.5, 0.3333, 0.5204], ["Si", 0.6667, 0.6668, 0.5204], ["Si", 0.8338, 0.0002, 0.5203], ["Si", 0.6667, 0.167, 0.5205], ["Si", 0.834, 0.5008, 0.5205], ["Si", 0.0007, 0.8338, 0.5207], ["Si", 0.9999, 0.3334, 0.5204], ["C", 0.1667, 0.5, 0.5071], ["C", 0.3333, 0.8333, 0.5071], ["C", 0.1667, 1.0, 0.5071], ["C", 0.3333, 0.3333, 0.5071], ["C", 0.5, 0.6667, 0.5071], ["C", 0.5, 0.1667, 0.5071], ["C", 0.6667, 0.5, 0.5071], ["C", 0.8333, 0.8333, 0.5071], ["C", 0.6667, 1.0, 0.5071], ["C", 0.8333, 0.3333, 0.5071], ["C", 0.0, 0.6667, 0.5071], ["C", 0.0, 0.1667, 0.5071], ["Si", 0.1667, 0.5, 0.4675], ["Si", 0.3333, 0.8333, 0.4675], ["Si", 0.1667, 1.0, 0.4675], ["Si", 0.3333, 0.3333, 0.4675], ["Si", 0.5, 0.6667, 0.4675], ["Si", 0.5, 0.1667, 0.4675], ["Si", 0.6667, 0.5, 0.4675], ["Si", 0.8333, 0.8333, 0.4675], ["Si", 0.6667, 1.0, 0.4675], ["Si", 0.8333, 0.3333, 0.4675], ["Si", 0.0, 0.6667, 0.4675], ["Si", 0.0, 0.1667, 0.4675], ["C", 0.1667, 0.6667, 0.4544], ["C", 0.3333, 0.0, 0.4544], ["C", 0.1667, 0.1667, 0.4544], ["C", 0.3333, 0.5, 0.4544], ["C", 0.5, 0.8333, 0.4544], ["C", 0.5, 0.3333, 0.4544], ["C", 0.6667, 0.6667, 0.4544], ["C", 0.8333, 0.0, 0.4544], ["C", 0.6667, 0.1667, 0.4544], ["C", 0.8333, 0.5, 0.4544], ["C", 0.0, 0.8333, 0.4544], ["C", 0.0, 0.3333, 0.4544], ["Si", 0.1667, 0.6667, 0.4149], ["Si", 0.3333, 0.0, 0.4149], ["Si", 0.1667, 0.1667, 0.4149], ["Si", 0.3333, 0.5, 0.4149], ["Si", 0.5, 0.8333, 0.4149], ["Si", 0.5, 0.3333, 0.4149], ["Si", 0.6667, 0.6667, 0.4149], ["Si", 0.8333, 0.0, 0.4149], ["Si", 0.6667, 0.1667, 0.4149], ["Si", 0.8333, 0.5, 0.4149], ["Si", 0.0, 0.8333, 0.4149], ["Si", 0.0, 0.3333, 0.4149], ["C", 1.0, 0.5, 0.4019], ["C", 0.1667, 0.8333, 0.4019], ["C", 0.0, 0.0, 0.4019], ["C", 0.1667, 0.3333, 0.4019], ["C", 0.3333, 0.6667, 0.4019], ["C", 0.3333, 0.1667, 0.4019], ["C", 0.5, 0.5, 0.4019], ["C", 0.6667, 0.8333, 0.4019], ["C", 0.5, 1.0, 0.4019], ["C", 0.6667, 0.3333, 0.4019], ["C", 0.8333, 0.6667, 0.4019], ["C", 0.8333, 0.1667, 0.4019], ["Si", 1.0, 0.5, 0.3623], ["Si", 0.1667, 0.8333, 0.3623], ["Si", 0.0, 0.0, 0.3623], ["Si", 0.1667, 0.3333, 0.3623], ["Si", 0.3333, 0.6667, 0.3623], ["Si", 0.3333, 0.1667, 0.3623], ["Si", 0.5, 0.5, 0.3623], ["Si", 0.6667, 0.8333, 0.3623], ["Si", 0.5, 1.0, 0.3623], ["Si", 0.6667, 0.3333, 0.3623], ["Si", 0.8333, 0.6667, 0.3623], ["Si", 0.8333, 0.1667, 0.3623], ["C", 0.1667, 0.6667, 0.3491], ["C", 0.3333, 0.0, 0.3491], ["C", 0.1667, 0.1667, 0.3491], ["C", 0.3333, 0.5, 0.3491], ["C", 0.5, 0.8333, 0.3491], ["C", 0.5, 0.3333, 0.3491], ["C", 0.6667, 0.6667, 0.3491], ["C", 0.8333, 0.0, 0.3491], ["C", 0.6667, 0.1667, 0.3491], ["C", 0.8333, 0.5, 0.3491], ["C", 0.0, 0.8333, 0.3491], ["C", 0.0, 0.3333, 0.3491], ["H", 0.1667, 0.6667, 0.3267], ["H", 0.3333, 0.0, 0.3267], ["H", 0.1667, 0.1667, 0.3267], ["H", 0.3333, 0.5, 0.3267], ["H", 0.5, 0.8333, 0.3267], ["H", 0.5, 0.3333, 0.3267], ["H", 0.6667, 0.6667, 0.3267], ["H", 0.8333, 0.0, 0.3267], ["H", 0.6667, 0.1667, 0.3267], ["H", 0.8333, 0.5, 0.3267], ["H", 0.0, 0.8333, 0.3267], ["H", 0.0, 0.3333, 0.3267], ["Si", 0.9983, 0.502, 0.0002], ["Si", 0.1696, 0.8309, 0.9997], ["Si", 0.0004, 0.9982, 0.9992], ["Si", 0.1662, 0.332, 0.0004], ["Si", 0.3303, 0.6657, 0.001], ["Si", 0.3299, 0.165, 0.9992], ["Si", 0.5, 0.5047, 0.9999], ["Si", 0.6675, 0.8362, 0.001], ["Si", 0.4995, 0.9997, 0.9983], ["Si", 0.6621, 0.335, 0.9997], ["Si", 0.832, 0.6663, 0.9992], ["Si", 0.8318, 0.1661, 0.9999], ["C", 0.1644, 0.6649, 0.014], ["C", 0.3334, 0.0001, 0.0124], ["C", 0.1643, 0.1644, 0.0131], ["C", 0.3321, 0.4994, 0.0134], ["C", 0.4986, 0.8338, 0.0132], ["C", 0.4966, 0.3342, 0.0126], ["C", 0.6675, 0.6682, 0.0133], ["C", 0.8359, 0.0021, 0.013], ["C", 0.6657, 0.1683, 0.0124], ["C", 0.8306, 0.4996, 0.0127], ["C", 0.0006, 0.8325, 0.0123], ["C", 0.9987, 0.3342, 0.0127], ["Si", 0.1662, 0.6664, 0.0529], ["Si", 0.3335, 0.0001, 0.0521], ["Si", 0.1661, 0.1659, 0.0525], ["Si", 0.3333, 0.4998, 0.0527], ["Si", 0.4996, 0.8337, 0.0525], ["Si", 0.4993, 0.3333, 0.0523], ["Si", 0.6669, 0.6667, 0.0525], ["Si", 0.8342, 0.0006, 0.0525], ["Si", 0.6663, 0.1669, 0.0522], ["Si", 0.8327, 0.4999, 0.0524], ["Si", 0.0001, 0.8333, 0.0521], ["Si", 0.9997, 0.3336, 0.0524], ["C", 0.1667, 0.5, 0.0657], ["C", 0.3333, 0.8333, 0.0657], ["C", 0.1667, 1.0, 0.0657], ["C", 0.3333, 0.3333, 0.0657], ["C", 0.5, 0.6667, 0.0657], ["C", 0.5, 0.1667, 0.0657], ["C", 0.6667, 0.5, 0.0657], ["C", 0.8333, 0.8333, 0.0657], ["C", 0.6667, 1.0, 0.0657], ["C", 0.8333, 0.3333, 0.0657], ["C", 0.0, 0.6667, 0.0657], ["C", 0.0, 0.1667, 0.0657], ["Si", 0.1667, 0.5, 0.1053], ["Si", 0.3333, 0.8333, 0.1053], ["Si", 0.1667, 1.0, 0.1053], ["Si", 0.3333, 0.3333, 0.1053], ["Si", 0.5, 0.6667, 0.1053], ["Si", 0.5, 0.1667, 0.1053], ["Si", 0.6667, 0.5, 0.1053], ["Si", 0.8333, 0.8333, 0.1053], ["Si", 0.6667, 1.0, 0.1053], ["Si", 0.8333, 0.3333, 0.1053], ["Si", 0.0, 0.6667, 0.1053], ["Si", 0.0, 0.1667, 0.1053], ["C", 0.1667, 0.6667, 0.1184], ["C", 0.3333, 0.0, 0.1184], ["C", 0.1667, 0.1667, 0.1184], ["C", 0.3333, 0.5, 0.1184], ["C", 0.5, 0.8333, 0.1184], ["C", 0.5, 0.3333, 0.1184], ["C", 0.6667, 0.6667, 0.1184], ["C", 0.8333, 0.0, 0.1184], ["C", 0.6667, 0.1667, 0.1184], ["C", 0.8333, 0.5, 0.1184], ["C", 0.0, 0.8333, 0.1184], ["C", 0.0, 0.3333, 0.1184], ["Si", 0.1667, 0.6667, 0.1579], ["Si", 0.3333, 0.0, 0.1579], ["Si", 0.1667, 0.1667, 0.1579], ["Si", 0.3333, 0.5, 0.1579], ["Si", 0.5, 0.8333, 0.1579], ["Si", 0.5, 0.3333, 0.1579], ["Si", 0.6667, 0.6667, 0.1579], ["Si", 0.8333, 0.0, 0.1579], ["Si", 0.6667, 0.1667, 0.1579], ["Si", 0.8333, 0.5, 0.1579], ["Si", 0.0, 0.8333, 0.1579], ["Si", 0.0, 0.3333, 0.1579], ["C", 1.0, 0.5, 0.1709], ["C", 0.1667, 0.8333, 0.1709], ["C", 0.0, 0.0, 0.1709], ["C", 0.1667, 0.3333, 0.1709], ["C", 0.3333, 0.6667, 0.1709], ["C", 0.3333, 0.1667, 0.1709], ["C", 0.5, 0.5, 0.1709], ["C", 0.6667, 0.8333, 0.1709], ["C", 0.5, 1.0, 0.1709], ["C", 0.6667, 0.3333, 0.1709], ["C", 0.8333, 0.6667, 0.1709], ["C", 0.8333, 0.1667, 0.1709], ["Si", 1.0, 0.5, 0.2105], ["Si", 0.1667, 0.8333, 0.2105], ["Si", 0.0, 0.0, 0.2105], ["Si", 0.1667, 0.3333, 0.2105], ["Si", 0.3333, 0.6667, 0.2105], ["Si", 0.3333, 0.1667, 0.2105], ["Si", 0.5, 0.5, 0.2105], ["Si", 0.6667, 0.8333, 0.2105], ["Si", 0.5, 1.0, 0.2105], ["Si", 0.6667, 0.3333, 0.2105], ["Si", 0.8333, 0.6667, 0.2105], ["Si", 0.8333, 0.1667, 0.2105], ["C", 0.1667, 0.6667, 0.2237], ["C", 0.3333, 0.0, 0.2237], ["C", 0.1667, 0.1667, 0.2237], ["C", 0.3333, 0.5, 0.2237], ["C", 0.5, 0.8333, 0.2237], ["C", 0.5, 0.3333, 0.2237], ["C", 0.6667, 0.6667, 0.2237], ["C", 0.8333, 0.0, 0.2237], ["C", 0.6667, 0.1667, 0.2237], ["C", 0.8333, 0.5, 0.2237], ["C", 0.0, 0.8333, 0.2237], ["C", 0.0, 0.3333, 0.2237], ["H", 0.1667, 0.6667, 0.2461], ["H", 0.3333, 0.0, 0.2461], ["H", 0.1667, 0.1667, 0.2461], ["H", 0.3333, 0.5, 0.2461], ["H", 0.5, 0.8333, 0.2461], ["H", 0.5, 0.3333, 0.2461], ["H", 0.6667, 0.6667, 0.2461], ["H", 0.8333, 0.0, 0.2461], ["H", 0.6667, 0.1667, 0.2461], ["H", 0.8333, 0.5, 0.2461], ["H", 0.0, 0.8333, 0.2461], ["H", 0.0, 0.3333, 0.2461], ["Zn", 0.9354, 0.9452, 0.6872], ["O", 0.2907, 0.0694, 0.8088], ["O", 0.158, 0.3233, 0.9663], ["O", 0.3133, 0.9606, 0.6643], ["Zn", 0.5581, 0.8753, 0.7356], ["Zn", 0.157, 0.9883, 0.6353], ["O", 0.075, 0.4276, 0.9138], ["O", 0.3425, 0.6604, 0.9136], ["Zn", 0.7248, 0.512, 0.8243], ["O", 0.4638, 0.5297, 0.8727], ["Sc", 0.2574, 0.4714, 0.8926], ["O", 0.6765, 0.6634, 0.8192], ["Zn", 0.0362, 0.5396, 0.8349], ["O", 0.4324, 0.9025, 0.8692], ["O", 0.1622, 0.1683, 0.6532], ["O", 0.3299, 0.3196, 0.9157], ["Zn", 0.471, 0.6768, 0.6766], ["O", 0.6442, 0.6767, 0.6574], ["O", 0.9973, 0.9967, 0.6082], ["O", 0.8373, 0.6642, 0.9648], ["Zn", 0.1616, 0.8422, 0.6875], ["Zn", 0.1628, 0.1787, 0.9412], ["Sc", 0.8268, 0.8624, 0.8362], ["Zn", 0.813, 0.9569, 0.9394], ["Zn", 0.5053, 0.6733, 0.6259], ["Zn", 0.8782, 0.6545, 0.6934], ["Zn", 0.3187, 0.7577, 0.843], ["O", 0.6626, 0.8536, 0.8575], ["O", 0.7619, 0.292, 0.9171], ["O", 0.8681, 0.5366, 0.8521], ["O", 0.3257, 0.663, 0.6074], ["O", 0.6276, 0.032, 0.7112], ["O", 0.4064, 0.8879, 0.7616], ["O", 0.1839, 0.5382, 0.7549], ["O", 0.6718, 0.8395, 0.6069], ["Zn", 0.4315, 0.3089, 0.6999], ["O", 0.4401, 0.7338, 0.8094], ["O", 0.2745, 0.3595, 0.8005], ["Zn", 0.4655, 0.4116, 0.7892], ["O", 0.4783, 0.3101, 0.6594], ["Zn", 0.54, 0.2003, 0.6318], ["O", 0.6435, 0.4763, 0.708], ["O", 0.5055, 0.0144, 0.6081], ["O", 0.1837, 0.0222, 0.7462], ["O", 0.1674, 0.7233, 0.8141], ["Zn", 0.1781, 0.3681, 0.8344], ["Zn", 0.0382, 0.5306, 0.7286], ["O", 0.6708, 0.8432, 0.9674], ["O", 0.1814, 0.261, 0.8669], ["Zn", 0.6412, 0.5014, 0.6641], ["Zn", 0.8005, 0.0913, 0.6927], ["Zn", 0.6267, 0.0211, 0.8554], ["O", 0.0399, 0.7126, 0.9168], ["O", 0.8282, 0.9981, 0.6571], ["O", 0.4845, 0.8303, 0.6529], ["O", 0.9583, 0.8523, 0.7872], ["O", 0.0115, 0.5061, 0.6074], ["Zn", 0.1543, 0.3133, 0.6814], ["O", 0.9644, 0.1016, 0.914], ["Zn", 0.1065, 0.3662, 0.7789], ["Zn", 0.6781, 0.3107, 0.7196], ["O", 0.8311, 0.1646, 0.965], ["Zn", 0.9083, 0.2423, 0.8985], ["O", 0.3163, 0.4916, 0.6572], ["O", 0.8731, 0.3685, 0.7139], ["O", 0.8455, 0.789, 0.7188], ["Zn", 0.0425, 0.0689, 0.879], ["O", 0.6514, 0.3414, 0.9647], ["Zn", 0.5118, 0.6615, 0.8417], ["Zn", 0.9331, 0.6953, 0.8837], ["Sc", 0.7244, 0.3568, 0.8792], ["O", 0.7985, 0.2172, 0.8646], ["Sc", 0.9852, 0.1598, 0.6329], ["O", 0.5033, 0.5178, 0.9656], ["O", 0.6236, 0.1002, 0.8178], ["O", 0.2812, 0.3437, 0.7147], ["Zn", 0.4886, 0.179, 0.8234], ["Zn", 0.4979, 0.6882, 0.9473], ["O", 0.834, 0.5142, 0.6635], ["Zn", 0.3453, 0.5199, 0.7365], ["Zn", 0.6613, 0.9995, 0.6344], ["O", 0.2087, 0.5471, 0.8557], ["O", 0.6797, 0.3502, 0.6071], ["O", 0.1642, 0.3281, 0.607], ["O", 0.4866, 0.4967, 0.6068], ["Zn", 0.1955, 0.1486, 0.7886], ["O", 0.7393, 0.5341, 0.9029], ["O", 0.3213, 0.1696, 0.9651], ["Zn", 0.5523, 0.9467, 0.7923], ["Zn", 0.6524, 0.1648, 0.9464], ["Zn", 0.4649, 0.3445, 0.946], ["O", 0.5069, 0.0058, 0.9647], ["O", 0.0615, 0.7168, 0.7182], ["Zn", 0.2764, 0.7032, 0.7819], ["Sc", 0.1744, 0.6539, 0.937], ["Zn", 0.3621, 0.0239, 0.7447], ["O", 0.6453, 0.7915, 0.9157], ["O", 0.1793, 0.8471, 0.609], ["Zn", 0.8838, 0.9951, 0.7802], ["Zn", 0.8129, 0.5007, 0.94], ["Zn", 0.8469, 0.3418, 0.6712], ["Zn", 0.3408, 0.8476, 0.6305], ["O", 0.6819, 0.8998, 0.7694], ["O", 0.5143, 0.552, 0.7603], ["Zn", 0.6447, 0.6398, 0.7265], ["O", 0.0021, 0.9904, 0.9637], ["Zn", 0.999, 0.8373, 0.7466], ["O", 0.8355, 0.6764, 0.6074], ["O", 0.6649, 0.1663, 0.659], ["Zn", 0.8546, 0.5211, 0.6238], ["O", 0.3419, 0.1712, 0.6082], ["O", 0.8938, 0.052, 0.82], ["O", 0.0115, 0.375, 0.8129], ["O", 0.997, 0.505, 0.9651], ["O", 0.4764, 0.1719, 0.7181], ["Zn", 0.5082, 0.8158, 0.8934], ["Zn", 0.8402, 0.2004, 0.8235], ["O", 0.9904, 0.1306, 0.7037], ["Zn", 0.6304, 0.6272, 0.8977], ["O", 0.8315, 0.1574, 0.607], ["Zn", 0.0139, 0.8221, 0.947], ["Zn", 0.1299, 0.1595, 0.7316], ["O", 0.596, 0.3587, 0.8017], ["Zn", 0.4977, 0.0395, 0.684], ["Zn", 0.13, 0.8767, 0.8055], ["O", 0.0499, 0.1719, 0.7676], ["O", 0.1717, 0.8148, 0.9658], ["Zn", 0.9987, 0.3329, 0.9491], ["Zn", 0.1618, 0.4922, 0.6305], ["Zn", 0.5955, 0.7097, 0.7862], ["Sc", 0.3388, 0.3333, 0.6338], ["O", 0.4907, 0.691, 0.7163], ["O", 1.0, 0.8398, 0.6649], ["O", 0.0146, 0.3371, 0.6575], ["O", 0.3223, 0.662, 0.9671], ["O", 0.531, 0.2709, 0.862], ["Zn", 0.8163, 0.8128, 0.6338], ["O", 0.9666, 0.8747, 0.8658], ["Zn", 0.3869, 0.3059, 0.8769]]}, "structure_after_r2scan": {"lattice_angstrom": [[9.228, 5.328, 0.0], [-9.228, 5.328, 0.0], [0.0, 0.0, 47.843]], "sites_fractional": [["Si", 0.0034, 0.5003, 0.5731], ["Si", 0.1678, 0.8348, 0.5743], ["Si", 0.0004, 0.9983, 0.573], ["Si", 0.1662, 0.331, 0.5724], ["Si", 0.3315, 0.6656, 0.5727], ["Si", 0.3353, 0.1658, 0.5734], ["Si", 0.4984, 0.4972, 0.5724], ["Si", 0.6669, 0.8339, 0.5719], ["Si", 0.5009, 0.0017, 0.5732], ["Si", 0.6683, 0.3348, 0.5732], ["Si", 0.8339, 0.6692, 0.573], ["Si", 0.8328, 0.1651, 0.5729], ["C", 0.1673, 0.6682, 0.5601], ["C", 0.3339, 0.9997, 0.5601], ["C", 0.1678, 0.1654, 0.56], ["C", 0.3322, 0.4993, 0.5597], ["C", 0.4992, 0.8335, 0.5601], ["C", 0.5007, 0.3324, 0.5598], ["C", 0.6658, 0.6657, 0.5598], ["C", 0.8343, 0.9995, 0.5595], ["C", 0.6673, 0.1673, 0.56], ["C", 0.8357, 0.5017, 0.5604], ["C", 0.0015, 0.8335, 0.5601], ["C", 0.0002, 0.3325, 0.5599], ["Si", 0.1667, 0.6672, 0.5205], ["Si", 0.3333, 0.9999, 0.5206], ["Si", 0.1669, 0.1662, 0.5204], ["Si", 0.3329, 0.4998, 0.5202], ["Si", 0.4995, 0.8334, 0.5204], ["Si", 0.5, 0.3329, 0.5204], ["Si", 0.6665, 0.6663, 0.5203], ["Si", 0.8336, 0.9999, 0.5202], ["Si", 0.6666, 0.1667, 0.5205], ["Si", 0.8339, 0.5003, 0.5206], ["Si", 0.0005, 0.8333, 0.5205], ["Si", 0.9999, 0.3331, 0.5204], ["C", 0.1667, 0.5, 0.5071], ["C", 0.3333, 0.8333, 0.5071], ["C", 0.1667, 1.0, 0.5071], ["C", 0.3333, 0.3333, 0.5071], ["C", 0.5, 0.6667, 0.5071], ["C", 0.5, 0.1667, 0.5071], ["C", 0.6667, 0.5, 0.5071], ["C", 0.8333, 0.8333, 0.5071], ["C", 0.6667, 1.0, 0.5071], ["C", 0.8333, 0.3333, 0.5071], ["C", 0.0, 0.6667, 0.5071], ["C", 0.0, 0.1667, 0.5071], ["Si", 0.1667, 0.5, 0.4675], ["Si", 0.3333, 0.8333, 0.4675], ["Si", 0.1667, 1.0, 0.4675], ["Si", 0.3333, 0.3333, 0.4675], ["Si", 0.5, 0.6667, 0.4675], ["Si", 0.5, 0.1667, 0.4675], ["Si", 0.6667, 0.5, 0.4675], ["Si", 0.8333, 0.8333, 0.4675], ["Si", 0.6667, 1.0, 0.4675], ["Si", 0.8333, 0.3333, 0.4675], ["Si", 0.0, 0.6667, 0.4675], ["Si", 0.0, 0.1667, 0.4675], ["C", 0.1667, 0.6667, 0.4544], ["C", 0.3333, 0.0, 0.4544], ["C", 0.1667, 0.1667, 0.4544], ["C", 0.3333, 0.5, 0.4544], ["C", 0.5, 0.8333, 0.4544], ["C", 0.5, 0.3333, 0.4544], ["C", 0.6667, 0.6667, 0.4544], ["C", 0.8333, 0.0, 0.4544], ["C", 0.6667, 0.1667, 0.4544], ["C", 0.8333, 0.5, 0.4544], ["C", 0.0, 0.8333, 0.4544], ["C", 0.0, 0.3333, 0.4544], ["Si", 0.1667, 0.6667, 0.4149], ["Si", 0.3333, 0.0, 0.4149], ["Si", 0.1667, 0.1667, 0.4149], ["Si", 0.3333, 0.5, 0.4149], ["Si", 0.5, 0.8333, 0.4149], ["Si", 0.5, 0.3333, 0.4149], ["Si", 0.6667, 0.6667, 0.4149], ["Si", 0.8333, 0.0, 0.4149], ["Si", 0.6667, 0.1667, 0.4149], ["Si", 0.8333, 0.5, 0.4149], ["Si", 0.0, 0.8333, 0.4149], ["Si", 0.0, 0.3333, 0.4149], ["C", 1.0, 0.5, 0.4019], ["C", 0.1667, 0.8333, 0.4019], ["C", 0.0, 0.0, 0.4019], ["C", 0.1667, 0.3333, 0.4019], ["C", 0.3333, 0.6667, 0.4019], ["C", 0.3333, 0.1667, 0.4019], ["C", 0.5, 0.5, 0.4019], ["C", 0.6667, 0.8333, 0.4019], ["C", 0.5, 1.0, 0.4019], ["C", 0.6667, 0.3333, 0.4019], ["C", 0.8333, 0.6667, 0.4019], ["C", 0.8333, 0.1667, 0.4019], ["Si", 1.0, 0.5, 0.3623], ["Si", 0.1667, 0.8333, 0.3623], ["Si", 0.0, 0.0, 0.3623], ["Si", 0.1667, 0.3333, 0.3623], ["Si", 0.3333, 0.6667, 0.3623], ["Si", 0.3333, 0.1667, 0.3623], ["Si", 0.5, 0.5, 0.3623], ["Si", 0.6667, 0.8333, 0.3623], ["Si", 0.5, 1.0, 0.3623], ["Si", 0.6667, 0.3333, 0.3623], ["Si", 0.8333, 0.6667, 0.3623], ["Si", 0.8333, 0.1667, 0.3623], ["C", 0.1667, 0.6667, 0.3491], ["C", 0.3333, 0.0, 0.3491], ["C", 0.1667, 0.1667, 0.3491], ["C", 0.3333, 0.5, 0.3491], ["C", 0.5, 0.8333, 0.3491], ["C", 0.5, 0.3333, 0.3491], ["C", 0.6667, 0.6667, 0.3491], ["C", 0.8333, 0.0, 0.3491], ["C", 0.6667, 0.1667, 0.3491], ["C", 0.8333, 0.5, 0.3491], ["C", 0.0, 0.8333, 0.3491], ["C", 0.0, 0.3333, 0.3491], ["H", 0.1667, 0.6667, 0.3267], ["H", 0.3333, 0.0, 0.3267], ["H", 0.1667, 0.1667, 0.3267], ["H", 0.3333, 0.5, 0.3267], ["H", 0.5, 0.8333, 0.3267], ["H", 0.5, 0.3333, 0.3267], ["H", 0.6667, 0.6667, 0.3267], ["H", 0.8333, 0.0, 0.3267], ["H", 0.6667, 0.1667, 0.3267], ["H", 0.8333, 0.5, 0.3267], ["H", 0.0, 0.8333, 0.3267], ["H", 0.0, 0.3333, 0.3267], ["Si", 0.9988, 0.5006, 0.0001], ["Si", 0.1696, 0.8311, 1.0], ["Si", 0.0009, 0.9981, 0.9995], ["Si", 0.1662, 0.3315, 0.0001], ["Si", 0.3315, 0.6656, 0.0012], ["Si", 0.3306, 0.1641, 0.9994], ["Si", 0.4998, 0.5026, 0.9999], ["Si", 0.6672, 0.8351, 0.0009], ["Si", 0.4984, 0.998, 0.9986], ["Si", 0.6636, 0.3344, 0.9992], ["Si", 0.8316, 0.6663, 0.9996], ["Si", 0.8315, 0.1645, 0.9998], ["C", 0.1648, 0.6645, 0.0137], ["C", 0.3332, 0.9994, 0.0126], ["C", 0.1652, 0.1646, 0.0129], ["C", 0.3322, 0.4986, 0.0132], ["C", 0.4992, 0.8331, 0.0133], ["C", 0.498, 0.3333, 0.0123], ["C", 0.6668, 0.6673, 0.0132], ["C", 0.8355, 0.0008, 0.0128], ["C", 0.6657, 0.1674, 0.0121], ["C", 0.8314, 0.4992, 0.0124], ["C", 0.0007, 0.8322, 0.0124], ["C", 0.9987, 0.3331, 0.0125], ["Si", 0.1662, 0.6662, 0.0529], ["Si", 0.3333, 0.9998, 0.0523], ["Si", 0.1662, 0.1659, 0.0525], ["Si", 0.3332, 0.4996, 0.0526], ["Si", 0.4997, 0.8334, 0.0526], ["Si", 0.4996, 0.3332, 0.0523], ["Si", 0.6666, 0.6666, 0.0526], ["Si", 0.8341, 0.0003, 0.0525], ["Si", 0.6663, 0.1669, 0.0521], ["Si", 0.8328, 0.4996, 0.0524], ["Si", 0.0002, 0.8333, 0.0523], ["Si", 0.9997, 0.3333, 0.0524], ["C", 0.1667, 0.5, 0.0657], ["C", 0.3333, 0.8333, 0.0657], ["C", 0.1667, 1.0, 0.0657], ["C", 0.3333, 0.3333, 0.0657], ["C", 0.5, 0.6667, 0.0657], ["C", 0.5, 0.1667, 0.0657], ["C", 0.6667, 0.5, 0.0657], ["C", 0.8333, 0.8333, 0.0657], ["C", 0.6667, 1.0, 0.0657], ["C", 0.8333, 0.3333, 0.0657], ["C", 0.0, 0.6667, 0.0657], ["C", 0.0, 0.1667, 0.0657], ["Si", 0.1667, 0.5, 0.1053], ["Si", 0.3333, 0.8333, 0.1053], ["Si", 0.1667, 1.0, 0.1053], ["Si", 0.3333, 0.3333, 0.1053], ["Si", 0.5, 0.6667, 0.1053], ["Si", 0.5, 0.1667, 0.1053], ["Si", 0.6667, 0.5, 0.1053], ["Si", 0.8333, 0.8333, 0.1053], ["Si", 0.6667, 1.0, 0.1053], ["Si", 0.8333, 0.3333, 0.1053], ["Si", 0.0, 0.6667, 0.1053], ["Si", 0.0, 0.1667, 0.1053], ["C", 0.1667, 0.6667, 0.1184], ["C", 0.3333, 0.0, 0.1184], ["C", 0.1667, 0.1667, 0.1184], ["C", 0.3333, 0.5, 0.1184], ["C", 0.5, 0.8333, 0.1184], ["C", 0.5, 0.3333, 0.1184], ["C", 0.6667, 0.6667, 0.1184], ["C", 0.8333, 0.0, 0.1184], ["C", 0.6667, 0.1667, 0.1184], ["C", 0.8333, 0.5, 0.1184], ["C", 0.0, 0.8333, 0.1184], ["C", 0.0, 0.3333, 0.1184], ["Si", 0.1667, 0.6667, 0.1579], ["Si", 0.3333, 0.0, 0.1579], ["Si", 0.1667, 0.1667, 0.1579], ["Si", 0.3333, 0.5, 0.1579], ["Si", 0.5, 0.8333, 0.1579], ["Si", 0.5, 0.3333, 0.1579], ["Si", 0.6667, 0.6667, 0.1579], ["Si", 0.8333, 0.0, 0.1579], ["Si", 0.6667, 0.1667, 0.1579], ["Si", 0.8333, 0.5, 0.1579], ["Si", 0.0, 0.8333, 0.1579], ["Si", 0.0, 0.3333, 0.1579], ["C", 1.0, 0.5, 0.1709], ["C", 0.1667, 0.8333, 0.1709], ["C", 0.0, 0.0, 0.1709], ["C", 0.1667, 0.3333, 0.1709], ["C", 0.3333, 0.6667, 0.1709], ["C", 0.3333, 0.1667, 0.1709], ["C", 0.5, 0.5, 0.1709], ["C", 0.6667, 0.8333, 0.1709], ["C", 0.5, 1.0, 0.1709], ["C", 0.6667, 0.3333, 0.1709], ["C", 0.8333, 0.6667, 0.1709], ["C", 0.8333, 0.1667, 0.1709], ["Si", 1.0, 0.5, 0.2105], ["Si", 0.1667, 0.8333, 0.2105], ["Si", 0.0, 0.0, 0.2105], ["Si", 0.1667, 0.3333, 0.2105], ["Si", 0.3333, 0.6667, 0.2105], ["Si", 0.3333, 0.1667, 0.2105], ["Si", 0.5, 0.5, 0.2105], ["Si", 0.6667, 0.8333, 0.2105], ["Si", 0.5, 1.0, 0.2105], ["Si", 0.6667, 0.3333, 0.2105], ["Si", 0.8333, 0.6667, 0.2105], ["Si", 0.8333, 0.1667, 0.2105], ["C", 0.1667, 0.6667, 0.2237], ["C", 0.3333, 0.0, 0.2237], ["C", 0.1667, 0.1667, 0.2237], ["C", 0.3333, 0.5, 0.2237], ["C", 0.5, 0.8333, 0.2237], ["C", 0.5, 0.3333, 0.2237], ["C", 0.6667, 0.6667, 0.2237], ["C", 0.8333, 0.0, 0.2237], ["C", 0.6667, 0.1667, 0.2237], ["C", 0.8333, 0.5, 0.2237], ["C", 0.0, 0.8333, 0.2237], ["C", 0.0, 0.3333, 0.2237], ["H", 0.1667, 0.6667, 0.2461], ["H", 0.3333, 0.0, 0.2461], ["H", 0.1667, 0.1667, 0.2461], ["H", 0.3333, 0.5, 0.2461], ["H", 0.5, 0.8333, 0.2461], ["H", 0.5, 0.3333, 0.2461], ["H", 0.6667, 0.6667, 0.2461], ["H", 0.8333, 0.0, 0.2461], ["H", 0.6667, 0.1667, 0.2461], ["H", 0.8333, 0.5, 0.2461], ["H", 0.0, 0.8333, 0.2461], ["H", 0.0, 0.3333, 0.2461], ["Zn", 0.8948, 0.9269, 0.6864], ["O", 0.2836, 0.0479, 0.8066], ["O", 0.1575, 0.3227, 0.9658], ["O", 0.3202, 0.9582, 0.6636], ["Zn", 0.5475, 0.8533, 0.7352], ["Zn", 0.1505, 0.9791, 0.6345], ["O", 0.0546, 0.3914, 0.9112], ["O", 0.3183, 0.6421, 0.9131], ["Zn", 0.7115, 0.4812, 0.8231], ["O", 0.4573, 0.5202, 0.872], ["Sc", 0.2428, 0.4518, 0.8927], ["O", 0.6827, 0.6448, 0.818], ["Zn", 0.022, 0.5094, 0.8328], ["O", 0.429, 0.8729, 0.8662], ["O", 0.161, 0.1623, 0.6533], ["O", 0.3302, 0.3112, 0.9151], ["Zn", 0.4694, 0.6642, 0.6756], ["O", 0.6402, 0.6641, 0.6567], ["O", 0.9997, 0.9953, 0.6075], ["O", 0.8356, 0.6671, 0.9651], ["Zn", 0.1795, 0.9059, 0.6914], ["Zn", 0.1676, 0.1767, 0.9423], ["Sc", 0.8394, 0.8439, 0.8335], ["Zn", 0.8132, 0.9523, 0.9403], ["Zn", 0.5023, 0.6633, 0.6249], ["Zn", 0.9057, 0.6617, 0.6889], ["Zn", 0.3109, 0.7254, 0.8406], ["O", 0.6803, 0.8503, 0.8526], ["O", 0.7358, 0.2445, 0.9132], ["O", 0.8599, 0.5131, 0.8511], ["O", 0.3267, 0.6619, 0.6076], ["O", 0.6104, 0.0242, 0.7145], ["O", 0.3968, 0.8638, 0.7621], ["O", 0.178, 0.5079, 0.7536], ["O", 0.664, 0.8331, 0.6063], ["Zn", 0.4335, 0.2912, 0.7006], ["O", 0.4363, 0.7063, 0.8083], ["O", 0.2746, 0.3359, 0.8003], ["Zn", 0.4525, 0.3618, 0.7819], ["O", 0.4734, 0.3015, 0.6603], ["Zn", 0.529, 0.1886, 0.6314], ["O", 0.6406, 0.4631, 0.7072], ["O", 0.5029, 0.0061, 0.6079], ["O", 0.1799, 0.974, 0.7293], ["O", 0.1605, 0.6932, 0.8118], ["Zn", 0.1835, 0.3594, 0.8335], ["Zn", 0.0251, 0.5009, 0.7286], ["O", 0.6696, 0.8401, 0.9669], ["O", 0.1789, 0.2404, 0.8656], ["Zn", 0.6423, 0.4914, 0.6647], ["Zn", 0.8136, 0.1284, 0.7114], ["Zn", 0.6238, 0.0004, 0.8541], ["O", 0.0221, 0.6958, 0.9182], ["O", 0.826, 0.9798, 0.6535], ["O", 0.4839, 0.827, 0.6544], ["O", 0.967, 0.8306, 0.7829], ["O", 0.0104, 0.5018, 0.6076], ["Zn", 0.1483, 0.3001, 0.6813], ["O", 0.9535, 0.0754, 0.9126], ["Zn", 0.1086, 0.3356, 0.7769], ["Zn", 0.6727, 0.3134, 0.7246], ["O", 0.8297, 0.161, 0.9648], ["Zn", 0.8908, 0.2084, 0.8972], ["O", 0.3126, 0.486, 0.6569], ["O", 0.8542, 0.3288, 0.7176], ["O", 0.8384, 0.7796, 0.7176], ["Zn", 0.0388, 0.049, 0.8785], ["O", 0.6575, 0.3411, 0.9637], ["Zn", 0.5257, 0.6534, 0.8411], ["Zn", 0.9253, 0.6727, 0.8831], ["Sc", 0.7154, 0.331, 0.878], ["O", 0.7952, 0.1949, 0.8615], ["Sc", 0.9841, 0.1521, 0.6326], ["O", 0.5023, 0.5121, 0.9654], ["O", 0.6257, 0.0773, 0.8158], ["O", 0.2743, 0.3214, 0.7135], ["Zn", 0.4852, 0.155, 0.8211], ["Zn", 0.4967, 0.6806, 0.948], ["O", 0.8338, 0.5015, 0.663], ["Zn", 0.342, 0.4982, 0.7342], ["Zn", 0.6665, 0.9978, 0.6323], ["O", 0.1945, 0.523, 0.8551], ["O", 0.6744, 0.3434, 0.6074], ["O", 0.1635, 0.3235, 0.6071], ["O", 0.4845, 0.4892, 0.6066], ["Zn", 0.1513, 0.12, 0.801], ["O", 0.7308, 0.5104, 0.9026], ["O", 0.324, 0.1671, 0.9651], ["Zn", 0.5464, 0.9173, 0.792], ["Zn", 0.647, 0.1545, 0.9466], ["Zn", 0.468, 0.3399, 0.9459], ["O", 0.5004, 0.9988, 0.9649], ["O", 0.0409, 0.677, 0.719], ["Zn", 0.2695, 0.6717, 0.7798], ["Sc", 0.1739, 0.6584, 0.9392], ["Zn", 0.3687, 0.012, 0.7451], ["O", 0.6281, 0.7679, 0.9147], ["O", 0.1754, 0.8423, 0.6088], ["Zn", 0.8835, 0.9633, 0.7746], ["Zn", 0.8158, 0.5102, 0.9407], ["Zn", 0.8343, 0.3207, 0.6676], ["Zn", 0.3364, 0.8404, 0.6298], ["O", 0.6786, 0.8724, 0.7692], ["O", 0.5076, 0.5258, 0.7585], ["Zn", 0.6444, 0.6263, 0.7248], ["O", 0.0043, 0.9916, 0.9638], ["Zn", 0.994, 0.7989, 0.7431], ["O", 0.8342, 0.6734, 0.6074], ["O", 0.6565, 0.1531, 0.6575], ["Zn", 0.8503, 0.515, 0.6229], ["O", 0.3403, 0.1675, 0.608], ["O", 0.9355, 0.0419, 0.8168], ["O", 0.0101, 0.3494, 0.8107], ["O", 0.9984, 0.5023, 0.9646], ["O", 0.4745, 0.204, 0.7336], ["Zn", 0.4885, 0.7885, 0.8935], ["Zn", 0.8452, 0.169, 0.822], ["O", 0.9785, 0.1159, 0.7058], ["Zn", 0.62, 0.6026, 0.8983], ["O", 0.8334, 0.156, 0.6069], ["Zn", 0.0118, 0.8227, 0.9474], ["Zn", 0.1343, 0.1309, 0.7296], ["O", 0.592, 0.3317, 0.7993], ["Zn", 0.5061, 0.9909, 0.6791], ["Zn", 0.1379, 0.8523, 0.801], ["O", 0.0566, 0.1412, 0.7656], ["O", 0.1708, 0.8161, 0.9657], ["Zn", 0.9952, 0.3269, 0.9484], ["Zn", 0.1585, 0.485, 0.6302], ["Zn", 0.589, 0.6764, 0.7851], ["Sc", 0.3379, 0.3277, 0.6336], ["O", 0.4863, 0.6751, 0.7157], ["O", 0.0083, 0.8476, 0.6676], ["O", 0.013, 0.33, 0.6583], ["O", 0.325, 0.663, 0.9671], ["O", 0.5244, 0.2554, 0.8596], ["Zn", 0.8088, 0.8083, 0.6318], ["O", 0.9665, 0.8543, 0.8652], ["Zn", 0.3837, 0.2943, 0.8755]]}, "definitions": "The barrier for holes is the channel's valence edge less the insulator's, and that for electrons is the insulator's conduction edge less the channel's. By our own rule, the glass's valence edge passes over one filled level for every 20 anions, which in oxides usually puts it 0.2 to 0.7 eV under the highest, and with nitrogen can put it further. Its conduction edge passes over up to as many empty levels that are spread over fewer than ten atoms.", "run_times": ["r²SCAN and HSE06 on the channel's crystal (8 atoms): 8 s on 16 vCPUs (Intel Xeon).", "melt, quench and vibrations of the glass with PET-MAD, 6 runs (131 atoms): 2,087 to 3,070 s each on 4 vCPUs (AMD EPYC).", "r²SCAN relaxation of the glass in the DFT code, 6 runs (131 atoms): 145 to 1,230 s each on 16 vCPUs (AMD EPYC, Intel Xeon).", "levels of the glass in the DFT code, once with HSE06 and twice with dielectric-dependent PBE0, 6 runs (131 atoms): 496 to 3,375 s each on 16 vCPUs (AMD EPYC, Intel Xeon).", "melt and quench of the insulator on the channel with PET-MAD, 10 runs (307 atoms): 758 to 4,069 s each on 16 vCPUs (AMD EPYC, Intel Xeon).", "r²SCAN relaxation of the stack in the DFT code, 10 runs (403 atoms): 287 to 671 s each on 16 vCPUs (AMD EPYC, Intel Xeon)."]}